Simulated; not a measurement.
{"material": "amorphous SiO₂/largely crystalline HfO₂ with an oxide layer of 75% B and 25% Ce", "family": "dipole layers between amorphous silica and largely crystalline hafnia", "design": {"dopant": "B", "codopant": "Ce", "share": 25}, "added_cations_1e14_per_cm2": {"B": 5.44, "Ce": 1.81}, "method": "Learned potentials made this structure. NEP89 quenched the two films, and PET-MAD relaxed them, and then, with every mass set to 25 u, melted the middle of the stack at 5000 K, held it at 3200 K for 4.5 ps, cooled it to 1400 K in 9 ps and then to 100 K, and relaxed it. r²SCAN at 500 eV (PAW, Γ point, dipole correction) then relaxed it for up to 12 steps, towards 0.12 eV/Å. Atoms tagged 0 stayed where the potentials put them, and those tagged 2 moved as one body. The undoped stacks' and crystalline oxides' values were calculated beforehand in the DFT code, with the same PAW files. A threshold shift is the vacuum step of a blank, which is the same stack with a layer of HfO₂, less this stack's.", "check_against_measurements": "This method missed its check: for six elements, differences between mean shifts were 0.32 V off, where 0.25 was allowed and predicting no change gives 0.44. That supports a large change's direction, and not its size. The other quantities are unchecked. No measured shift was compared for B. No measured shift was compared for Ce.", "limits": "There is no silicon channel, gate metal or fixed charge, and the layer was put at the interface by hand. The potentials have no explicit long-range electrostatics. PET-MAD's energies favour large dipoles more than r²SCAN's do, so it probably exaggerates differences between layers. The slab's free faces can set its gap. The melt's height is fixed by an assumed volume for each oxide, which the added thickness mostly repeats.", "note": "This is one small glass. Its step scatters from glass to glass by 0.6 to 1.2 V, depending on the layer, so only the mean of many is a prediction. A state's shares are as the DFT code divides it among the atoms, and another division would give other shares.", "zero_of_the_shifts": "The blank only adds HfO₂ to HfO₂, which should shift nothing, yet its vacuum step lies 0.26 ± 0.05 V from that of the stack with no layer, for an unknown cause. So the zero of these shifts is unsure by about that much, and those from the blank were mostly more negative than the measured ones.", "threshold_shift_of_all_cells_V": {"mean": -0.508, "standard_error": 0.073, "cells": 122, "mean_from_the_stack_with_no_layer": -0.241}, "r2SCAN": {"vacuum_step_hafnia_less_silica_eV": -2.21, "slab_gap_eV": 1.216, "highest_filled_state_shares": {"O": 0.93, "Si": 0.01, "Hf": 0.04, "B": 0.01, "Ce": 0.01}, "lowest_empty_state_shares": {"O": 0.04, "Si": 0.0, "Hf": 0.0, "B": 0.0, "Ce": 0.96}, "threshold_shift_V": 1.194, "largest_force_left_eV_per_angstrom": 0.059, "dopants": {"B": {"effective_coordination_number": 3.11, "oxygen_bond_angstrom": 1.386, "share_of_its_oxygens_on_Si": 0.31, "share_of_its_oxygens_on_Hf": 0.56}, "Ce": {"effective_coordination_number": 5.67, "oxygen_bond_angstrom": 2.293, "share_of_its_oxygens_on_Si": 0.07, "share_of_its_oxygens_on_Hf": 0.87}}, "Si_O_Si_bridges": 43, "oxygens_on_one_Si": 10, "O_O_bonds": 0}, "structure_from_the_learned_potentials": {"cell_angstrom": [10.5, 10.5, 29.0], "elements": "O Si O O O Si Si Si Si O O Si O O O O Si O O O O O O Si O Si O O O O O Si O O O O Si O O Si O O Si O Si Si O O O Si Si Si Si O Si Si O Si O O O Si Si O O O O O O O O O O Hf O O O Hf Hf Hf O O O Hf O O O O Hf Hf Hf Hf O Hf Hf O O O O O Hf Hf O O O Hf Hf Hf O O O O O O O Hf O O O O O O O Hf O O Hf Hf Hf O O Hf O O O O Hf O O O O O O Hf B O B O B O O O B O O Ce O O O B Ce O O O B", "tags": "100111011111110000011000110101110111101010111000010100011101000001110001222211122121211111112122112221212221222211121112211212122111221122112212111111111111111111111", "positions_angstrom": [[5.389, 9.687, 12.91], [4.524, 10.298, 5.971], [1.972, 4.996, 6.517], [2.904, 0.075, 9.414], [1.509, 4.828, 10.517], [4.518, 3.831, 12.574], [3.104, 3.962, 7.088], [0.59, 9.748, 11.726], [4.455, 9.7, 11.632], [0.776, 8.799, 10.396], [7.762, 5.872, 12.961], [7.728, 2.195, 15.031], [8.971, 3.018, 15.803], [7.974, 0.632, 14.877], [4.598, 0.019, 7.609], [3.506, 0.895, 5.308], [0.924, 6.164, 6.983], [7.426, 4.479, 6.364], [9.435, 8.549, 8.681], [1.388, 9.113, 12.978], [5.859, 6.988, 12.608], [1.912, 10.171, 6.913], [0.801, 6.593, 8.552], [9.848, 1.529, 6.316], [1.1, 0.721, 11.269], [7.267, 6.896, 11.709], [3.828, 8.836, 5.747], [7.338, 0.794, 11.921], [4.62, 3.964, 6.42], [10.039, 6.62, 10.723], [4.093, 4.493, 11.139], [0.01, 7.651, 9.536], [3.237, 8.404, 8.266], [5.429, 2.508, 12.312], [6.899, 6.778, 17.186], [1.702, 6.582, 12.395], [2.56, 1.037, 10.638], [7.57, 10.186, 7.565], [7.43, 3.339, 10.827], [2.565, 8.672, 6.791], [9.567, 9.912, 12.247], [9.697, 3.078, 6.722], [7.026, 2.379, 12.101], [3.431, 8.433, 11.572], [2.505, 7.923, 12.821], [2.15, 1.126, 6.191], [9.974, 0.565, 7.629], [9.91, 5.659, 6.599], [6.497, 2.114, 6.952], [2.901, 4.142, 10.087], [7.138, 0.727, 6.381], [8.202, 10.024, 11.391], [8.919, 4.444, 7.07], [8.658, 4.427, 8.689], [4.135, 9.626, 8.894], [7.321, 4.491, 9.656], [5.176, 9.514, 10.122], [0.631, 5.696, 11.558], [6.092, 4.233, 8.567], [2.651, 2.554, 10.157], [2.488, 2.455, 7.087], [8.942, 10.105, 8.447], [6.124, 3.7, 7.023], [1.508, 7.546, 6.309], [8.492, 1.073, 5.536], [7.162, 5.971, 10.358], [8.601, 0.099, 9.923], [7.671, 8.449, 11.353], [3.309, 4.565, 8.553], [6.03, 0.002, 5.435], [0.724, 1.404, 5.458], [3.66, 0.616, 11.743], [3.775, 2.793, 21.874], [5.525, 3.91, 22.155], [0.278, 5.32, 21.673], [5.518, 5.281, 23.624], [2.058, 4.125, 20.022], [5.417, 8.322, 14.333], [7.291, 5.511, 19.499], [7.278, 1.327, 23.265], [7.275, 0.07, 21.683], [5.212, 8.824, 16.191], [2.024, 0.03, 23.637], [7.213, 0.062, 19.545], [7.272, 8.044, 21.866], [3.148, 3.513, 15.704], [2.019, 9.376, 20.082], [7.86, 1.605, 18.404], [2.135, 8.159, 18.419], [3.796, 0.346, 19.57], [0.255, 5.508, 19.526], [1.914, 2.79, 18.528], [3.763, 5.321, 21.674], [9.81, 4.668, 14.431], [9.028, 3.908, 22.158], [9.022, 5.283, 23.625], [0.419, 9.266, 18.093], [3.776, 6.984, 18.053], [9.03, 0.031, 23.635], [5.525, 0.031, 23.638], [5.522, 9.161, 22.165], [3.873, 5.613, 19.544], [3.772, 0.069, 21.681], [5.691, 6.693, 19.591], [0.277, 2.794, 21.876], [3.768, 6.572, 23.259], [2.025, 3.911, 22.162], [0.354, 0.1, 19.564], [0.277, 0.071, 21.677], [0.271, 8.045, 21.869], [5.529, 2.474, 23.684], [2.017, 7.724, 23.688], [9.099, 4.104, 19.956], [5.474, 9.399, 19.978], [0.352, 6.21, 15.127], [3.776, 1.324, 23.265], [0.12, 1.715, 18.326], [7.351, 4.216, 17.981], [2.465, 5.728, 16.092], [2.028, 2.473, 23.692], [5.523, 7.721, 23.687], [0.389, 4.223, 17.96], [1.04, 3.605, 14.627], [7.27, 6.574, 23.254], [7.306, 9.206, 18.091], [7.268, 5.32, 21.669], [5.432, 8.246, 18.013], [9.023, 9.162, 22.161], [0.277, 1.322, 23.265], [9.062, 6.609, 19.19], [1.947, 6.653, 19.783], [9.091, 3.088, 17.912], [7.279, 2.794, 21.871], [9.018, 7.723, 23.686], [3.643, 9.502, 18.121], [5.45, 4.194, 19.912], [2.021, 9.162, 22.162], [3.77, 8.044, 21.875], [3.576, 1.763, 18.007], [7.811, 2.856, 13.508], [2.022, 5.282, 23.635], [9.026, 2.474, 23.692], [5.563, 1.37, 19.564], [0.271, 6.575, 23.258], [8.215, 9.791, 15.031], [10.244, 4.807, 12.546], [1.198, 6.248, 16.161], [3.504, 4.38, 17.83], [3.055, 4.598, 16.516], [6.383, 2.461, 15.897], [8.433, 5.741, 15.741], [0.805, 6.864, 17.353], [6.363, 5.861, 13.493], [3.102, 3.495, 13.332], [7.445, 8.815, 14.564], [5.607, 2.764, 17.871], [9.054, 9.795, 20.067], [6.26, 6.358, 14.91], [9.317, 9.455, 15.822], [2.378, 3.548, 14.492], [9.085, 8.019, 17.227], [2.015, 1.387, 19.948], [5.524, 4.746, 13.411], [3.451, 7.779, 14.098], [7.195, 6.226, 15.931]]}, "structure_after_r2SCAN": {"cell_angstrom": [10.5, 10.5, 29.0], "elements": "O Si O O O Si Si Si Si O O Si O O O O Si O O O O O O Si O Si O O O O O Si O O O O Si O O Si O O Si O Si Si O O O Si Si Si Si O Si Si O Si O O O Si Si O O O O O O O O O O Hf O O O Hf Hf Hf O O O Hf O O O O Hf Hf Hf Hf O Hf Hf O O O O O Hf Hf O O O Hf Hf Hf O O O O O O O Hf O O O O O O O Hf O O Hf Hf Hf O O Hf O O O O Hf O O O O O O Hf B O B O B O O O B O O Ce O O O B Ce O O O B", "tags": "100111011111110000011000110101110111101010111000010100011101000001110001222211122121211111112122112221212221222211121112211212122111221122112212111111111111111111111", "positions_angstrom": [[5.486, 9.626, 12.86], [4.524, 10.298, 5.971], [1.972, 4.996, 6.517], [2.924, 0.083, 9.438], [1.535, 4.836, 10.473], [4.518, 3.802, 12.542], [3.104, 3.962, 7.088], [0.61, 9.752, 11.721], [4.5, 9.662, 11.612], [0.805, 8.835, 10.373], [7.788, 5.807, 12.962], [7.754, 2.138, 14.848], [8.995, 2.958, 15.597], [7.928, 0.563, 14.685], [4.598, 0.019, 7.609], [3.506, 0.895, 5.308], [0.924, 6.164, 6.983], [7.426, 4.479, 6.364], [9.435, 8.549, 8.681], [1.407, 9.083, 12.961], [5.893, 6.927, 12.58], [1.912, 10.171, 6.913], [0.801, 6.593, 8.552], [9.848, 1.529, 6.316], [1.141, 0.728, 11.312], [7.308, 6.845, 11.699], [3.828, 8.836, 5.747], [7.298, 0.736, 11.857], [4.62, 3.964, 6.42], [10.073, 6.673, 10.718], [4.112, 4.533, 11.14], [0.036, 7.68, 9.516], [3.237, 8.404, 8.266], [5.42, 2.485, 12.235], [6.955, 6.685, 17.128], [1.737, 6.555, 12.388], [2.601, 1.033, 10.676], [7.57, 10.186, 7.565], [7.426, 3.277, 10.738], [2.565, 8.672, 6.791], [9.582, 9.905, 12.242], [9.697, 3.078, 6.722], [7.008, 2.325, 11.988], [3.479, 8.393, 11.575], [2.532, 7.904, 12.809], [2.15, 1.126, 6.191], [9.974, 0.565, 7.629], [9.91, 5.659, 6.599], [6.497, 2.114, 6.952], [2.932, 4.146, 10.083], [7.138, 0.727, 6.381], [8.219, 9.987, 11.377], [8.919, 4.444, 7.07], [8.658, 4.427, 8.689], [4.135, 9.626, 8.894], [7.324, 4.47, 9.626], [5.197, 9.493, 10.104], [0.665, 5.714, 11.499], [6.092, 4.233, 8.567], [2.721, 2.556, 10.221], [2.488, 2.455, 7.087], [8.942, 10.105, 8.447], [6.124, 3.7, 7.023], [1.508, 7.546, 6.309], [8.492, 1.073, 5.536], [7.19, 5.932, 10.36], [8.631, 0.084, 9.93], [7.712, 8.401, 11.37], [3.309, 4.565, 8.553], [6.03, 0.002, 5.435], [0.724, 1.404, 5.458], [3.694, 0.561, 11.774], [3.936, 2.815, 21.568], [5.687, 3.932, 21.849], [0.44, 5.342, 21.367], [5.68, 5.302, 23.318], [2.203, 4.119, 19.692], [5.46, 8.285, 14.275], [7.429, 5.566, 19.174], [7.439, 1.349, 22.958], [7.437, 0.092, 21.377], [5.403, 8.949, 16.06], [2.186, 0.052, 23.33], [7.394, 0.039, 19.243], [7.434, 8.066, 21.56], [2.895, 3.32, 15.666], [2.166, 9.376, 19.783], [8.0, 1.576, 18.106], [2.273, 8.144, 18.13], [3.93, 0.357, 19.281], [0.413, 5.512, 19.198], [2.056, 2.765, 18.187], [3.925, 5.342, 21.367], [9.73, 4.627, 14.24], [9.19, 3.93, 21.852], [9.183, 5.305, 23.319], [0.552, 9.212, 17.799], [3.931, 6.972, 17.763], [9.192, 0.053, 23.329], [5.687, 0.053, 23.332], [5.684, 9.183, 21.859], [4.005, 5.616, 19.263], [3.934, 0.091, 21.375], [5.792, 6.701, 19.43], [0.439, 2.815, 21.57], [3.93, 6.594, 22.953], [2.187, 3.933, 21.856], [0.508, 0.078, 19.247], [0.438, 0.093, 21.371], [0.433, 8.067, 21.562], [5.69, 2.495, 23.378], [2.179, 7.746, 23.382], [9.266, 4.116, 19.654], [5.636, 9.4, 19.686], [0.334, 6.158, 14.96], [3.938, 1.346, 22.958], [0.261, 1.69, 18.024], [7.491, 4.184, 17.734], [2.524, 5.637, 15.788], [2.19, 2.495, 23.386], [5.685, 7.743, 23.38], [0.525, 4.205, 17.642], [0.925, 3.523, 14.396], [7.432, 6.596, 22.948], [7.507, 9.129, 17.844], [7.43, 5.341, 21.363], [5.563, 8.252, 17.852], [9.185, 9.183, 21.855], [0.439, 1.344, 22.959], [9.214, 6.614, 18.858], [2.101, 6.666, 19.516], [9.231, 3.069, 17.679], [7.441, 2.816, 21.565], [9.18, 7.745, 23.379], [3.769, 9.488, 17.871], [5.587, 4.192, 19.61], [2.183, 9.183, 21.856], [3.932, 8.066, 21.568], [3.751, 1.752, 17.752], [7.847, 2.821, 13.348], [2.184, 5.303, 23.329], [9.188, 2.496, 23.385], [5.728, 1.344, 19.305], [0.433, 6.597, 22.952], [8.335, 9.774, 14.905], [10.216, 4.799, 12.394], [1.258, 6.157, 15.928], [3.688, 4.388, 17.541], [3.074, 4.518, 16.301], [6.399, 2.454, 15.664], [8.462, 5.708, 15.641], [0.937, 6.787, 17.133], [6.361, 5.806, 13.473], [3.112, 3.446, 13.304], [7.637, 8.659, 14.625], [5.739, 2.775, 17.671], [9.219, 9.81, 19.785], [6.255, 6.309, 14.886], [9.523, 9.597, 15.612], [2.256, 3.433, 14.372], [9.223, 7.978, 16.821], [2.15, 1.386, 19.631], [5.529, 4.69, 13.408], [3.485, 7.798, 14.1], [7.221, 6.166, 15.865]]}, "run_times": ["melt and quench of 2 cells with the learned potential PET-MAD, 64 runs (165 atoms): 2,127 to 4,550 s each on 4 vCPUs (AMD EPYC, Intel Xeon).", "r²SCAN relaxation, 126 runs (165 atoms): 375 to 9,217 s each on 16 vCPUs (AMD EPYC, Intel Xeon).", "HSE06 single point, 3 runs (165 atoms): 893 to 955 s each on 16 vCPUs (Intel Xeon).", "r²SCAN relaxation, with no result as it passed its time limit: 21,604 s on 16 vCPUs (Intel Xeon)."]}